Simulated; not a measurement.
{"formula": "AuSn4", "space_group": "Ccce", "property": "relaxed structure and ground state", "method": {"name": "PBE0", "program": "dft", "in_general": "The crystal is relaxed with density functional theory in a plane-wave PAW code, using PBE0, a hybrid functional with a quarter of exact exchange, with spin. DFT starts from a learned potential's guess (PET-MAD or PET-OMat) where that lies near the starting structure, and from the starting structure too where the guess goes far. A few collinear magnetic orders are tried wherever a moment survives, and the relaxation keeps the starting symmetry unless such an order lowers it. All this is at 0 K, for perfectly ordered crystals, without zero-point energy, spin–orbit coupling, a Hubbard U or long-range dispersion forces. Here r²SCAN relaxes each crystal first and searches its magnetic orders. PBE0 then relaxes it again on a coarser k-mesh, and its energy is corrected to the usual mesh by the change that r²SCAN shows between the two. In HSE06, where we tested it, that leaves an error of about 2 meV per atom in an insulator, and up to 20 in a metal. Where both functionals give a crystal no moments and a gap of over 0.15 eV, and r²SCAN shows that the coarser mesh displaces its structure, that is corrected in the same way."}, "notes": ["PBE0 began from r²SCAN's result, and ran on a coarser k-mesh. Its energy is corrected to the usual mesh by the change that r²SCAN shows between the two, which in a metal leaves it uncertain by 5 to 20 meV per atom."], "structure": {"origin_choice": 2, "cell": {"a": 6.594, "b": 11.759, "c": 6.549}, "sites": [["Au", "4a", 0, 0.25, 0.25], ["Sn", "16i", 0.1637, 0.1211, 0.5859]], "relaxed_in": "PBE0", "starting_structure": "a calculated one from the Materials Project", "before_relaxation": {"space_group": "Ccce", "origin_choice": 2, "cell": {"a": 6.494, "b": 11.966, "c": 6.567}, "sites": [["Au", "4a", 0, 0.25, 0.25], ["Sn", "16i", 0.1645, 0.119, 0.5827]]}}, "values": {"volume_Å3_per_atom": 25.39, "density_g_per_cm3": 8.79, "formation_energy_eV_per_atom": 0.014, "band_gap_eV": 0.0, "magnetic_order": "none"}, "measured": ["Measured at an unlisted temperature, in space group Aea2: a = 6.512 Å, b = 6.516 Å and c = 11.707 Å (Journal of the Less Common Metals, 1984; COD 1510307). The relaxed volume is 2.2% larger. The relaxed crystal is more symmetric than the measured one: its cell's shape differs by strains of up to 0.5%, and its atoms are displaced by up to 0.09 Å."], "notes_on_the_results": {"notes": ["Relaxed AuSn₄: space group Ccce, 10 atoms in the primitive cell, 25.39 Å³ per atom, 8.79 g/cm³", "Neighbours: Au has 8 Sn (4 at 2.88 and 4 at 2.89 Å) [square antiprism]. Sn has 2 Au at 2.88 and 2.89 Å and 7 Sn at 3.05 to 3.48 Å.", "Formation energy: 0.014 eV per atom, from fcc Au (space group Fm-3m) and grey Sn (space group Fd-3m).", "Magnetism: no moments.", "r²SCAN had relaxed the crystal to 25.48 Å³ per atom.", "Band gap (PBE0): none, so it is a metal."]}, "run_times": {"this_calculation": ["The learned potential PET-MAD, first guess at the structure, which DFT may not use (10 atoms): 12 s on 4 vCPUs (AMD EPYC).", "r²SCAN single point, 6 runs (10 atoms): from 10 s (128 k-points, light settings) to 29 s (360 k-points) on 4 vCPUs, summing to 1.7 min.", "r²SCAN relaxation, 2 runs (10 atoms, 5 steps): 10 s (144 k-points) and 11 s (360 k-points) on 16 vCPUs (AMD EPYC).", "PBE0 relaxation (10 atoms, 60 k-points, 6 steps): 12 min on 16 vCPUs (Intel Xeon).", "Together these used 3.4 vCPU-hours."]}}